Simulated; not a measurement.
{"series": "Guests put into the same voids of amorphous Ni₅₀Zr₅₀, in which only the guest changes", "guest": "Ag", "host": "amorphous Ni₅₀Zr₅₀", "what": "One extra Ag atom, put in turn into each cell's roomiest void and the roomiest that lies 4.5 Å or more from that, and the lowest way that was found out of the place in which it comes to rest. That can be the site of a host atom, which it has pushed away. These are single hops, often uphill or with neighbours moving too, and not a path across the film.", "method": "Plane-wave PAW DFT in our DFT code, in neutral cells at the host's own lattice, with a Gaussian smearing of 0.1 eV and no vibrational terms. r²SCAN relaxed the atoms to about 0.025 eV/Å, and ran climbing-image elastic bands to 0.06, at the one k-point (¼, ¼, ¼) and without the program's default test that a top has only one unstable direction. Its energies are single points with a search for lower electronic states, on a shifted 2×2×2 mesh, with a smooth cutoff centred on 510 eV, and are extrapolated to no smearing. PBEsol and RPBE have the same structures, scaled to the host's volume in that functional, with no relaxation or search of their own, so a very low barrier can come out negative. They start from r²SCAN's state, or for a foreign guest from V to Ni afresh, with a moment on it.", "search": "The learned potential PET-MAD-S 1.6 let the guest fall, up to six times, to any lower state that it found within 2 Å or behind a barrier under 0.3 eV. It then pulled it in up to 16 directions until it rested in a well 2 Å or more away, and relaxed up to six of those paths. r²SCAN ran up to four of the lowest. From r²SCAN's start, another learned potential then made bands to up to 32 points around the guest, and r²SCAN ran up to three of the lowest. Where r²SCAN met a lower start, both searches proposed again from there, for up to six rounds in all. r²SCAN's lowest band from the last start that moves the guest 1.8 Å or more is given, with any that ends in a well preferred. In 1 of the voids a like guest's result pointed to a much lower path or site, so its path, or its whole structure with this guest in its place, was tried too, with more rounds from any lower start. ", "definitions": "The solution energy is the cell's with the guest, less the host's and that of an atom of the guest's element. Where the host relaxed to a lower state once the guest was taken out, that state is the reference (host_settled_by_eV). The barrier is the path's top over its start, and the top over the element is the sum of those two. Any settling of the glass along the path counts in its top and end. An element's reference is its crystal, relaxed in each functional: face-centred cubic Ag. A rate is (kT/h) exp(−barrier/kT), with that prefactor assumed, for a guest that is already at the start. It ignores the hop back, and so is no rate of diffusion. Neighbours lie within 0.45 Å of the sum of the two covalent radii. Charges and volumes are Bader's, and are null where the program warned of unstable basins at or beside the guest, and for Be, whose charges proved erratic. Moments are Hirshfeld's, and in a host that is otherwise no magnet a small one on the cell alone may be an artefact. atoms_near lists those within 3.6 Å of the guest, by their x, y and z from it in Å. band is at the one k-point, and gives each image's distance of the guest from its start in Å, and its energy in eV. Of the other bands, an unfinished one was usually stopped as too high, so its top is no saddle, and one to no well ends under 0.05 eV below its top. band's_warnings are the program's own codes. estimated_change_at_a_relaxed_volume_eV comes from the pressures and the bulk modulus, and isn't included in any value.", "lab_check": "This missed its check. In 16 scored cases in glasses of metals alone, the main method's mean barrier was on average 48% from the measured activation energy of diffusion (Hahn et al., 1987; Dörner and Mehrer, 1991; Sharma et al., 1994; Faupel et al., 2003; Rigoni et al., 2024), and too low in all, where our mark was 20%. So these single hops' barriers and rates shouldn't be taken for those of long-range diffusion. Changes between guests in one glass were off by a mean of 0.18 eV, or 65% of their measured size, and 8 of the 8 over 0.3 eV had the right sign. Ag's mean barrier in CuZr was 32% over a doubtful measurement that we had set aside beforehand. No solution energy was checked.", "known_errors": "Sites differ, so in nitrides and carbides a case's mean solution energy has a standard error of about 0.24 eV (34% of its typical size), and its mean barrier one of 0.23 eV (18%). In other hosts those are 0.16 eV (26%) and 0.18 eV (16%). A missed path leaves a barrier too high, and a missed site leaves a solution energy too high and usually its barrier too low. A settling of the glass that no run exposed counts as binding, and leaves a solution energy too low. The later rounds of the search lowered the first round's top by over 0.1 eV in 161 of 791 voids. In 5% of hops the motion across the top is chiefly the host's, so the barrier of the guest's own step may differ. In 15 cases, a search twice as hard from another seed moved 90 solution energies by a mean of 0.24 eV (31% of their mean size): 22 down and 14 up by over 0.1 eV, and at worst by 2.0. It moved 88 barriers by a mean of 0.29 eV (22% of their mean size): 22 down and 24 up by over 0.1 eV, and at worst by 2.5. It moved those 15 cases' mean barriers by a mean of 0.16 eV (12% of their mean size). Going from the one k-point to the mesh moved 1309 barriers of voids and vacancies by a mean of 0.05 eV (5% of their mean size), and a 3×3×3 mesh then moved 16 voids' barriers by a mean of 0.02 eV (1% of their mean size). VASP's r²SCAN, on the same structures, differed from 23 barriers by a mean of 0.005 eV (0.5% of their mean size). The test of a top's order left 13 voids' barriers unchanged, 12 of them in metallic glasses. Three more, in trial cells of nitrides, gave no comparison, as the repeat found a lower start. No larger cell was tried.", "the_host": {"cells": "3 periodic cells with no surface, chosen from four or five for a low energy and no strong Bragg peak, though so small a cell can be partly ordered or demixed. Learned potentials quenched them from the melt (NEP89, under 1 GPa, at about 1, 20 and 30 K/ps). The learned PET-MAD-S 1.6 annealed each briefly and kept whichever of 380 or more local disturbances, swaps of unlike atoms among them, lowered it, and r²SCAN relaxed it to about zero stress. Such a glass can still settle further, and a deposited film can be more porous, less pure or crystalline.", "atoms_in_a_cell": {"Ni": 50, "Zr": 50}, "in_r²SCAN_without_spin": {"density_g_cm3": 7.52, "one_cell's_rough_bulk_modulus_GPa": 140, "states_at_the_Fermi_level_per_eV_and_atom": 0.84, "mean_Bader_charges_e": {"Ni": -1.28, "Zr": 1.28}}}, "over_the_voids": {"solution_energy_eV": {"count": 6, "mean": {"r²SCAN": 0.39, "PBEsol": 0.28, "RPBE": 0.4}, "r²SCAN's_range": [0.22, 0.83], "r²SCAN's_standard_error": 0.1, "methods'_agreement_beyond_0.05_eV": {"on_each_member's_sign": {"agree": 6, "disagree": 0}, "on_each_pair's_order": {"agree": 9, "disagree": 0, "too_close_to_tell": 6}}}, "barrier_eV": {"count": 6, "mean": {"PBEsol": 1.46, "RPBE": 1.37}, "r²SCAN's_range": [0.81], "r²SCAN's_standard_error": 0.2, "methods'_agreement_beyond_0.05_eV": {"on_each_member's_sign": {"agree": 6, "disagree": 0}, "on_each_pair's_order": {"agree": 14, "disagree": 0, "too_close_to_tell": 1}}}, "top_over_the_element_eV": {"count": 6, "mean": {"PBEsol": 1.74, "RPBE": 1.77}, "r²SCAN's_range": [1.09], "r²SCAN's_standard_error": 0.23, "methods'_agreement_beyond_0.05_eV": {"on_each_member's_sign": {"agree": 6, "disagree": 0}, "on_each_pair's_order": {"agree": 14, "disagree": 0, "too_close_to_tell": 1}}}}, "voids": [{"cell": 1, "solution_energy_eV": {"r²SCAN": 0.29, "PBEsol": 0.25, "RPBE": 0.29}, "barrier_eV": {"r²SCAN": 0.81, "PBEsol": 0.68, "RPBE": 0.72}, "top_over_the_element_eV": {"r²SCAN": 1.09, "PBEsol": 0.94, "RPBE": 1.01}, "end_over_start_eV": {"r²SCAN": 0.54, "PBEsol": 0.39, "RPBE": 0.46}, "log10_of_the_hop's_rate_per_s": {"100 °C": {"r²SCAN": 2.0, "PBEsol": 3.7, "RPBE": 3.2, "spread": 1.7}, "400 °C": {"r²SCAN": 7.1, "PBEsol": 8.0, "RPBE": 7.8, "spread": 0.9}}, "in_r²SCAN": {"start's_distance_from_the_void_Å": 1.1, "at_the_start": {"neighbours": {"Ni": {"count": 5, "shortest_Å": 2.61, "mean_Å": 2.65}, "Zr": {"count": 6, "shortest_Å": 2.81, "mean_Å": 3.09}}, "charge_e": -0.63, "volume_Å³": 19.3, "moment_μB": 0.0, "atoms_near": "Ni 0.15 -2.52 -0.66; Ni -2.58 0.37 0.08; Ni 2.31 0.08 -1.22; Ni -1.39 1.48 -1.74; Ni -0.02 0.12 2.72; Zr 2.33 0.22 1.56; Zr -1.70 -1.26 -2.00; Zr -1.33 2.11 1.52; Zr 0.64 2.97 -0.97; Zr 0.33 -2.61 1.89; Ni 1.19 2.67 1.68; Ni -2.63 -2.09 0.30; Zr 0.62 0.73 -3.36"}, "host_atoms_displaced_over_1_Å_at_the_start": {"Ni": 1}, "rise_in_the_cell's_pressure_on_insertion_GPa": 1.49, "estimated_change_at_a_relaxed_volume_eV": {"solution_energy": -0.08, "barrier": 0.0}, "at_the_top": {"neighbours": {"Ni": {"count": 4, "shortest_Å": 2.57, "mean_Å": 2.71}, "Zr": {"count": 7, "shortest_Å": 2.72, "mean_Å": 3.01}}, "charge_e": -0.82, "volume_Å³": 19.9, "moment_μB": 0.0}, "moving_most_across_the_top": "Ni, 2.6 Å from the guest", "at_the_end": {"neighbours": {"Ni": {"count": 5, "shortest_Å": 2.61, "mean_Å": 2.81}, "Zr": {"count": 8, "shortest_Å": 2.78, "mean_Å": 3.07}}, "charge_e": -0.77, "volume_Å³": 20.1, "moment_μB": 0.0}, "jump_Å": 2.05, "neighbours_left_behind": 4, "other_atoms_that_moved_over_1_Å": ["Ni 2.1", "Ni 1.7"], "band": [[0.0, 0.0], [0.6, 0.32], [0.8, 0.26], [1.0, 0.8], [1.5, 0.75], [1.8, 0.87], [2.0, 0.52]], "other_bands'_tops_eV": ["1.15", "1.36", "1.39", "1.84 (unfinished)", "1.86 (unfinished)"], "moved_with_spin": false, "rise_in_the_cell's_pressure_from_start_to_top_GPa": 0.03}}, {"cell": 1, "solution_energy_eV": {"r²SCAN": 0.22, "PBEsol": 0.17, "RPBE": 0.27}, "barrier_eV": {"PBEsol": 1.51, "RPBE": 1.44}, "top_over_the_element_eV": {"PBEsol": 1.68, "RPBE": 1.71}, "end_over_start_eV": {"PBEsol": 1.26, "RPBE": 1.21}, "log10_of_the_hop's_rate_per_s": {"100 °C": {"r²SCAN": -6.2, "PBEsol": -7.5, "RPBE": -6.5, "spread": 1.3}, "400 °C": {"r²SCAN": 2.6, "PBEsol": 1.8, "RPBE": 2.4, "spread": 0.8}}, "in_r²SCAN": {"start's_distance_from_the_void_Å": 1.5, "at_the_start": {"neighbours": {"Ni": {"count": 2, "shortest_Å": 2.57, "mean_Å": 2.57}, "Zr": {"count": 8, "shortest_Å": 2.81, "mean_Å": 2.98}}, "charge_e": -1.34, "volume_Å³": 22.9, "moment_μB": 0.0}, "host_atoms_displaced_over_1_Å_at_the_start": {"Ni": 4, "Zr": 1}, "rise_in_the_cell's_pressure_on_insertion_GPa": 1.38, "estimated_change_at_a_relaxed_volume_eV": {"solution_energy": -0.07, "barrier": -0.04}, "at_the_top": {"neighbours": {"Ni": {"count": 5, "shortest_Å": 2.47, "mean_Å": 2.69}, "Zr": {"count": 5, "shortest_Å": 2.68, "mean_Å": 2.81}}, "charge_e": -0.8, "volume_Å³": 19.0, "moment_μB": 0.0}, "moving_most_across_the_top": "the guest", "at_the_end": {"neighbours": {"Ni": {"count": 6, "shortest_Å": 2.63, "mean_Å": 2.81}, "Zr": {"count": 7, "shortest_Å": 2.89, "mean_Å": 3.11}}, "charge_e": -0.65, "volume_Å³": 19.9, "moment_μB": 0.0}, "jump_Å": 2.45, "neighbours_left_behind": 3, "other_atoms_that_moved_over_1_Å": ["Ni 2.3", "Ni 2.2", "Zr 2.1", "Ni 2.1", "Ni 1.2", "Zr 1.0", "Zr 1.0"], "band": [[0.0, 0.0], [0.4, 0.18], [0.8, 0.33], [0.9, 0.62], [1.4, 0.92], [1.9, 1.19], [2.1, 1.16], [2.0], [2.1, 1.2], [2.3, 1.16], [2.5, 1.04]], "other_bands'_tops_eV": ["1.39 (unfinished)", "1.40 (unfinished)", "1.62 (unfinished)", "2.01 (unfinished)", "2.12 (unfinished)", "2.23 (unfinished)"], "moved_with_spin": false, "rise_in_the_cell's_pressure_from_start_to_top_GPa": 0.32}}, {"cell": 2, "took_the_site_of_a_host_atom": "Ni", "solution_energy_eV": {"r²SCAN": 0.22, "PBEsol": 0.14, "RPBE": 0.28}, "barrier_eV": {"r²SCAN": 1.24, "PBEsol": 1.29, "RPBE": 1.11}, "top_over_the_element_eV": {"r²SCAN": 1.45, "PBEsol": 1.42, "RPBE": 1.4}, "end_over_start_eV": {"r²SCAN": 0.99, "RPBE": 0.91}, "log10_of_the_hop's_rate_per_s": {"100 °C": {"r²SCAN": -3.8, "PBEsol": -4.5, "RPBE": -2.2, "spread": 2.3}, "400 °C": {"r²SCAN": 3.9, "PBEsol": 3.5, "RPBE": 4.8, "spread": 1.3}}, "in_r²SCAN": {"start's_distance_from_the_void_Å": 1.7, "at_the_start": {"neighbours": {"Ni": {"count": 4, "shortest_Å": 2.56, "mean_Å": 2.74}, "Zr": {"count": 8, "shortest_Å": 2.78, "mean_Å": 3.05}}, "charge_e": -0.98, "volume_Å³": 21.1, "moment_μB": 0.0}, "host_atoms_displaced_over_1_Å_at_the_start": {"Ni": 1}, "rise_in_the_cell's_pressure_on_insertion_GPa": 1.4, "estimated_change_at_a_relaxed_volume_eV": {"solution_energy": -0.07, "barrier": -0.05}, "at_the_top": {"neighbours": {"Ni": {"count": 4, "shortest_Å": 2.4, "mean_Å": 2.63}, "Zr": {"count": 8, "shortest_Å": 2.68, "mean_Å": 3.12}}, "charge_e": -1.0, "volume_Å³": 20.8, "moment_μB": 0.0}, "moving_most_across_the_top": "Ni, 2.4 Å from the guest", "at_the_end": {"neighbours": {"Ni": {"count": 4, "shortest_Å": 2.5, "mean_Å": 2.66}, "Zr": {"count": 8, "shortest_Å": 2.73, "mean_Å": 3.07}}, "charge_e": -1.01, "volume_Å³": 21.2, "moment_μB": 0.0}, "jump_Å": 2.53, "neighbours_left_behind": 5, "other_atoms_that_moved_over_1_Å": ["Zr 1.6", "Ni 1.5", "Ni 1.3", "Ni 1.2", "Ni 1.1", "Zr 1.0", "Ni 1.0"], "band": [[0.0, 0.0], [0.3, 0.28], [0.7, 0.52], [1.0, 0.52], [1.0, 0.62], [1.1, 0.66], [1.2, 0.65], [1.4, 0.55], [1.7, 0.71], [2.0], [2.5, 0.8]], "other_bands'_tops_eV": ["1.64 (to no well)", "1.82 (unfinished)", "1.90 (unfinished)", "1.91 (unfinished)", "1.98 (unfinished)"], "moved_with_spin": false, "rise_in_the_cell's_pressure_from_start_to_top_GPa": 0.45}}, {"cell": 2, "took_the_site_of_a_host_atom": "Ni", "solution_energy_eV": {"r²SCAN": 0.83, "PBEsol": 0.63, "RPBE": 0.73}, "barrier_eV": {"r²SCAN": 1.2, "RPBE": 1.2}, "top_over_the_element_eV": {"r²SCAN": 2.04, "PBEsol": 2.04, "RPBE": 1.93}, "end_over_start_eV": {"r²SCAN": 0.82, "RPBE": 0.89}, "log10_of_the_hop's_rate_per_s": {"100 °C": {"r²SCAN": -3.4, "PBEsol": -6.2, "RPBE": -3.3, "spread": 2.9}, "400 °C": {"r²SCAN": 4.1, "PBEsol": 2.6, "RPBE": 4.2, "spread": 1.6}}, "in_r²SCAN": {"start's_distance_from_the_void_Å": 2.1, "at_the_start": {"neighbours": {"Ni": {"count": 3, "shortest_Å": 2.55, "mean_Å": 2.75}, "Zr": {"count": 7, "shortest_Å": 2.77, "mean_Å": 2.96}}, "charge_e": -1.03, "volume_Å³": 22.2, "moment_μB": 0.0}, "host_atoms_displaced_over_1_Å_at_the_start": {"Ni": 5}, "rise_in_the_cell's_pressure_on_insertion_GPa": 1.54, "estimated_change_at_a_relaxed_volume_eV": {"solution_energy": -0.09, "barrier": -0.1}, "at_the_top": {"neighbours": {"Ni": {"count": 4, "shortest_Å": 2.87, "mean_Å": 2.99}, "Zr": {"count": 7, "shortest_Å": 2.76, "mean_Å": 3.02}}, "charge_e": -0.96, "volume_Å³": 23.2, "moment_μB": 0.0, "atoms_near": "Zr -2.00 -1.30 -1.39; Zr -0.34 1.57 2.25; Zr 1.34 -0.71 -2.40; Zr 2.20 -0.88 1.59; Ni -0.37 1.15 -2.61; Ni 0.27 -2.92 -0.08; Zr 0.85 2.75 -1.01; Ni -2.07 -0.18 2.26; Ni 2.17 1.75 1.33; Zr -1.62 -2.58 1.53; Zr -3.06 1.57 0.39"}, "moving_most_across_the_top": "Zr, 2.9 Å from the guest", "at_the_end": {"neighbours": {"Ni": {"count": 4, "shortest_Å": 2.63, "mean_Å": 2.93}, "Zr": {"count": 7, "shortest_Å": 2.78, "mean_Å": 3.03}}, "charge_e": -1.04, "volume_Å³": 23.9, "moment_μB": 0.0}, "jump_Å": 2.44, "neighbours_left_behind": 5, "other_atoms_that_moved_over_1_Å": ["Zr 2.0", "Ni 1.6", "Ni 1.1"], "band": [[0.0, 0.0], [0.3, 0.37], [0.8, 1.09], [1.1, 1.3], [1.5, 1.25], [2.4, 1.02], [2.4, 0.95]], "other_bands'_tops_eV": ["1.30", "1.77", "2.00", "2.22 (unfinished)", "2.84 (unfinished)"], "moved_with_spin": false, "rise_in_the_cell's_pressure_from_start_to_top_GPa": 0.7}}, {"cell": 3, "took_the_site_of_a_host_atom": "Ni", "solution_energy_eV": {"r²SCAN": 0.56, "PBEsol": 0.39, "RPBE": 0.55}, "barrier_eV": {"PBEsol": 2.25, "RPBE": 2.11}, "top_over_the_element_eV": {"PBEsol": 2.63, "RPBE": 2.66}, "end_over_start_eV": {"PBEsol": 1.6, "RPBE": 1.56}, "log10_of_the_hop's_rate_per_s": {"100 °C": {"r²SCAN": -16.8, "PBEsol": -17.4, "RPBE": -15.6, "spread": 1.8}, "400 °C": {"r²SCAN": -3.3, "PBEsol": -3.7, "RPBE": -2.6, "spread": 1.1}}, "in_r²SCAN": {"start's_distance_from_the_void_Å": 1.9, "at_the_start": {"neighbours": {"Ni": {"count": 3, "shortest_Å": 2.56, "mean_Å": 2.71}, "Zr": {"count": 8, "shortest_Å": 2.85, "mean_Å": 3.02}}, "charge_e": -1.14, "volume_Å³": 22.4, "moment_μB": 0.0, "atoms_near": "Ni 2.50 -0.47 0.30; Ni -0.63 -2.58 -0.76; Ni -1.11 1.93 1.70; Zr 1.57 1.99 1.29; Zr -1.57 2.31 -0.67; Zr -1.76 -0.46 -2.27; Zr 1.44 -1.49 -2.04; Zr -2.32 -1.49 0.94; Zr 1.05 -2.47 1.32; Zr -0.45 0.03 3.14; Zr 0.65 1.85 -2.91"}, "host_atoms_displaced_over_1_Å_at_the_start": {"Ni": 3, "Zr": 1}, "rise_in_the_cell's_pressure_on_insertion_GPa": 1.51, "estimated_change_at_a_relaxed_volume_eV": {"solution_energy": -0.08, "barrier": -0.06}, "at_the_top": {"neighbours": {"Ni": {"count": 3, "shortest_Å": 2.71, "mean_Å": 2.76}, "Zr": {"count": 7, "shortest_Å": 2.63, "mean_Å": 2.98}}, "charge_e": -1.0, "volume_Å³": 21.5, "moment_μB": 0.0}, "moving_most_across_the_top": "the guest", "at_the_end": {"neighbours": {"Ni": {"count": 3, "shortest_Å": 2.52, "mean_Å": 2.55}, "Zr": {"count": 7, "shortest_Å": 2.75, "mean_Å": 2.94}}, "charge_e": -1.16, "volume_Å³": 21.1, "moment_μB": 0.0}, "jump_Å": 2.98, "neighbours_left_behind": 5, "other_atoms_that_moved_over_1_Å": ["Zr 2.3", "Zr 1.9", "Ni 1.8", "Zr 1.6", "Zr 1.4", "Ni 1.3", "Ni 1.3", "Ni 1.2", "Zr 1.2", "Ni 1.1"], "band": [[0.0, 0.0], [0.1, 0.19], [0.2, 1.01], [0.6, 1.63], [1.2, 2.24], [2.0, 2.35], [2.5, 2.31], [2.7, 2.27], [2.8, 2.11], [2.8, 2.03], [3.0, 1.97]], "other_bands'_tops_eV": ["3.25", "1.95 (to no well)", "2.35 (unfinished)", "3.34 (unfinished)"], "moved_with_spin": false, "rise_in_the_cell's_pressure_from_start_to_top_GPa": 0.47}}, {"cell": 3, "took_the_site_of_a_host_atom": "Zr", "solution_energy_eV": {"r²SCAN": 0.23, "PBEsol": 0.11, "RPBE": 0.27}, "barrier_eV": {"r²SCAN": 1.75, "PBEsol": 1.64, "RPBE": 1.67}, "top_over_the_element_eV": {"r²SCAN": 1.98, "PBEsol": 1.75, "RPBE": 1.94}, "end_over_start_eV": {"r²SCAN": 0.68, "PBEsol": 0.62, "RPBE": 0.63}, "log10_of_the_hop's_rate_per_s": {"100 °C": {"r²SCAN": -10.7, "PBEsol": -9.3, "RPBE": -9.7, "spread": 1.4}, "400 °C": {"r²SCAN": 0.1, "PBEsol": 0.9, "RPBE": 0.6, "spread": 0.8}}, "in_r²SCAN": {"start's_distance_from_the_void_Å": 1.8, "at_the_start": {"neighbours": {"Ni": {"count": 5, "shortest_Å": 2.62, "mean_Å": 2.88}, "Zr": {"count": 8, "shortest_Å": 2.9, "mean_Å": 3.08}}, "charge_e": -0.88, "volume_Å³": 21.0, "moment_μB": 0.0}, "host_atoms_displaced_over_1_Å_at_the_start": {"Ni": 2, "Zr": 3}, "rise_in_the_cell's_pressure_on_insertion_GPa": 1.63, "estimated_change_at_a_relaxed_volume_eV": {"solution_energy": -0.1, "barrier": -0.02}, "at_the_top": {"neighbours": {"Ni": {"count": 4, "shortest_Å": 2.41, "mean_Å": 2.7}, "Zr": {"count": 8, "shortest_Å": 2.66, "mean_Å": 3.12}}, "charge_e": -0.99, "volume_Å³": 21.3, "moment_μB": 0.0}, "moving_most_across_the_top": "Ni, 2.7 Å from the guest", "at_the_end": {"neighbours": {"Ni": {"count": 2, "shortest_Å": 2.59, "mean_Å": 2.7}, "Zr": {"count": 8, "shortest_Å": 2.77, "mean_Å": 2.94}}, "charge_e": -1.38, "volume_Å³": 23.0, "moment_μB": 0.0}, "jump_Å": 2.88, "neighbours_left_behind": 8, "other_atoms_that_moved_over_1_Å": ["Ni 2.9", "Ni 1.2"], "band": [[0.0, 0.0], [0.3, 1.57], [0.3, 1.58], [0.3, 1.2], [0.3, 1.37], [0.7, 1.51], [1.5, 1.44], [1.6, 1.82], [2.0, 1.59], [2.9, 0.92], [2.9, 0.72]], "other_bands'_tops_eV": ["2.19", "2.61", "1.13 (to no well)", "2.46 (unfinished)", "2.68 (unfinished)"], "moved_with_spin": false, "rise_in_the_cell's_pressure_from_start_to_top_GPa": 0.16}}], "run_times": ["a search for paths on the learned potential PET-MAD-S 1.6 (101 atoms): 5,152 s on 16 vCPUs (AMD EPYC).", "r²SCAN relaxations and elastic bands in our DFT code, for a guest in a void, 17 runs (101 atoms): 19 to 168 s each on one H100.", "searches for saddles and their ends with a learned potential, and not DFT, 8 runs (101 atoms): 45 to 138 s each on one shared H100.", "searches for lower electronic states, and single points in r²SCAN, PBEsol and RPBE, in our DFT code, 6 runs (101 atoms): 120 to 136 s each on one H100.", "a search for paths on the learned potential PET-MAD-S 1.6, 2 runs (101 atoms): 1,224 to 1,398 s each on 4 vCPUs (AMD EPYC, Intel Xeon).", "r²SCAN relaxation of an element's crystal in our DFT code (1 atoms): 8 s on 8 vCPUs (AMD EPYC).", "PBEsol relaxation of an element's crystal in our DFT code (1 atoms): 6 s on 8 vCPUs (AMD EPYC).", "RPBE relaxation of an element's crystal in our DFT code (1 atoms): 7 s on 8 vCPUs (AMD EPYC).", "searches for lower electronic states, and single points in r²SCAN, PBEsol and RPBE, in our DFT code, 3 runs (100 atoms): 38 to 57 s each on one H200."]}